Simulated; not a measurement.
{"formula": "WPd5Ag2", "space_group": "I4/mmm", "property": "electric field gradients and quadrupole couplings", "method": {"name": "r²SCAN", "program": "our DFT code", "known_error": "In our tests on 74 crystals, 83 quadrupole couplings of various elements lay typically 10% from the measured ones, and within 25% four times in five, though small ones can be far off."}, "notes": ["The gradients are for atoms at rest. Vzz is the tensor's principal value of largest size. A coupling is the size of eQVzz/h, for the isotope's tabulated quadrupole moment Q (Stone, IAEA, INDC(NDS)-0833, 2021). A site's number counts its element's sites in the structure's order.", "Spin–orbit coupling is left out, which can move the gradients at and beside W. In our tests it moved some heavy elements' by next to nothing, and Bi's in Bi₂Se₃ by over half.", "We haven't compared a gradient at W with measurement, so the known error doesn't cover it."], "caution": "Some of these results are doubtful; see the notes after them.", "values": {"sites": {"W": {"Vzz_1e21_V_per_m2": -3.57, "asymmetry": 0.0}, "Pd1": {"Vzz_1e21_V_per_m2": -9.49, "asymmetry": 0.0, "Vzz_axis": "along c", "isotope": "105Pd", "quadrupole_coupling_size_MHz": 151, "highest_NQR_line_MHz": 45.4}, "Pd2": {"Vzz_1e21_V_per_m2": -6.77, "asymmetry": 0.27, "Vzz_axis": "at right angles to c", "isotope": "105Pd", "quadrupole_coupling_size_MHz": 108, "highest_NQR_line_MHz": 32.0}, "Ag": {"Vzz_1e21_V_per_m2": -1.45, "asymmetry": 0.0}}}, "structure": {"cell": {"a": 3.965, "c": 15.748}, "sites": [["W", "2a", 0, 0, 0], ["Pd", "2b", 0, 0, 0.5], ["Pd", "8g", 0, 0.5, 0.1166], ["Ag", "4e", 0, 0, 0.2534]], "relaxed_in": "r²SCAN", "starting_structure": "a calculated one from the Alexandria database"}, "ground_state": {"method": "r²SCAN", "program": "our DFT code", "energy_above_hull_meV_per_atom": 46, "magnetic_order": "none"}, "notes_on_the_results": {"notes": ["By Löwdin's projections, Pd1's d orbitals hold 9.24 electrons, and dxy + dx²−y² − (dxz + dyz)/2 − dz² is −0.14, with z along the axis of Vzz; Pd2's d orbitals hold 9.30 electrons, and dxy + dx²−y² − (dxz + dyz)/2 − dz² is −0.08, with z along the axis of Vzz. These counts move charge from anions to cations, so they compare only between sites with like neighbours, and to about 0.03 electron. A positive imbalance makes Vzz more positive, but uneven p orbitals, which aren't counted, often outweigh it.", "The gradient at Pd1 and Pd2 is what is left of large parts that cancel. In our repeats of gradients over 0.3 × 10²¹ V/m² that passed our other checks, our DFT code's and VASP's sizes differed by over a quarter at 3 of 36 sites of Pd and 12 of 55 of Pt.", "At W and Ag, a coarser mesh of k-points may change the gradient by up to a quarter, or by 0.04 × 10²¹ V/m² where it is small."]}, "run_times": {"this_property": ["Our DFT code, r²SCAN single point with electric field gradients (8 atoms, 3,087 k-points): 15 s on 16 vCPUs (AMD EPYC).", "Our DFT code, r²SCAN single point with electric field gradients (8 atoms, 1,600 k-points): 32 s on 4 vCPUs (AMD EPYC).", "Our DFT code, r²SCAN single point (8 atoms, 800 k-points): 28 s on 4 vCPUs (AMD EPYC).", "Together these used 8.0 vCPU-minutes."]}}